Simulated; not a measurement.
{"formula": "Cs2Na12S7", "space_group": "P-3", "property": "lattice thermal conductivity", "of": {"temperature_K": 300}, "method": {"name": "harmonic phonons by finite displacements in r²SCAN", "program": "Our DFT code for the forces and phonopy 4.13 for the interpolation, with our own scripts for the force constants and sums", "known_error": "In our tests of r²SCAN, 11 of 136 crystals with a measured structure had an imaginary mode, and in 7 crystals whose lowest mode was at 20i to 73i cm⁻¹, VASP's lay within 9 cm⁻¹ of it."}, "notes": ["The remaining notes are on the crystal's structure and ground state.", "The gap in r²SCAN is typically 20 to 30% too narrow, by our tests."], "caution": "Some of these results are doubtful; see the notes after them.", "structure": {"cell": {"a": 11.352, "c": 4.501}, "sites": [["Cs", "2d", "1/3", "2/3", 0.2468], ["Na", "6g", 0.0592, 0.4348, 0.7511], ["Na", "6g", 0.1159, 0.2499, 0.245], ["S", "1a", 0, 0, 0], ["S", "6g", 0.1041, 0.7031, 0.7435]], "relaxed_in": "r²SCAN", "starting_structure": "a calculated one from the Alexandria database"}, "values": {"conductivity_W_per_m_K": null}, "ground_state": {"method": "r²SCAN", "program": "our DFT code", "energy_above_hull_meV_per_atom": 27, "magnetic_order": "none"}, "notes_on_the_results": {"notes": ["No conductivity was calculated, since the Boltzmann equation needs every phonon to be real.", "There are imaginary modes at 2 of the 4 wavevectors that were calculated. The lowest calculated mode is 53i cm⁻¹ at Γ. It has 59% of its kinetic energy on S and 40% on Na. S moves furthest. So the crystal would distort at 0 K, unless zero-point motion prevents it. Heat can make such a structure stable, which harmonic phonons can't show."]}, "run_times": {"this_property": ["Our DFT code, r²SCAN single point, 101 runs: from 12 s (21 atoms, 72 k-points) to 95 s (42 atoms, 36 k-points) on 16 vCPUs, summing to 70 min.", "Our DFT code, r²SCAN DFPT permittivity and Born charges with their ground state (21 atoms, 36 k-points, further k-points of its own for the field's response): 33 s on 16 vCPUs (Intel Xeon).", "phonopy, phonon spectrum and thermal properties from given force constants (21 atoms): 7 s on 4 vCPUs (AMD EPYC).", "phonopy, phonon density of states from given force constants (21 atoms): 3 s on 4 vCPUs (AMD EPYC).", "Together these used 19 vCPU-hours."]}}